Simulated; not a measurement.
{"formula": "Zr2AuAl", "space_group": "P4/mmm", "property": "plasma frequency and Fermi velocity", "method": {"name": "r²SCAN", "program": "The DFT code and BoltzTraP2 26.3.1", "known_error": "In our tests on 28 metals, its plasma frequencies missed the measured ones by 13% in the median and were mostly too high, most of all in the magnets Fe and FeSn, at 1.7 and 2.6 times the measured."}, "notes": ["BoltzTraP2 interpolated the bands from 252 irreducible k-points. The sums over the Fermi surface are at 300 K, without spin–orbit coupling. The plasma frequency is Drude's, unscreened. All electrons are taken to have one mean free path λ, which isn't calculated. Correlations that make electrons heavier are left out."], "structure": {"cell": {"a": 3.071, "c": 8.182}, "sites": [["Zr", "2g", 0, 0, 0.2512], ["Au", "1c", 0.5, 0.5, 0], ["Al", "1d", 0.5, 0.5, 0.5]], "relaxed_in": "r²SCAN", "starting_structure": "a calculated one from the Alexandria database"}, "values": {"plasma_frequency_eV": 4.65, "rms_fermi_velocity_1e5_m_per_s": 4.36, "resistivity_times_mean_free_path_1e-16_ohm_m2": 10.9, "lowest_plasma_frequency_eV": 3.57, "highest_plasma_frequency_eV": 5.11, "resistivity_times_mean_free_path_along_best_axis_1e-16_ohm_m2": 8.64, "resistivity_times_mean_free_path_along_worst_axis_1e-16_ohm_m2": 22.9}, "ground_state": {"method": "r²SCAN", "program": "dft", "energy_above_hull_meV_per_atom": 54, "magnetic_order": "none"}, "notes_on_the_results": {"notes": ["The plasma frequency is 5.11 eV in the ab plane and 3.57 along c, with a root mean square of 4.65. On their own k-mesh, these sums have 0.84 states per eV and atom at the Fermi level.", "The resistivity times λ is 8.64 × 10⁻¹⁶ Ω m² in the ab plane and 22.9 along c, with a harmonic mean of 10.9."]}, "run_times": {"this_property": ["r²SCAN single point with band energies, 3 runs (4 atoms, 588 k-points): from 9 s (bands at 105 k-points) to 15 s (bands at 320 k-points) on 4 vCPUs (AMD EPYC), summing to 33 s.", "BoltzTraP2, band interpolation and Boltzmann transport, 2 runs (4 atoms, 4 bands): 9 s (105 irreducible k-points) and 12 s (252 irreducible k-points) on 4 vCPUs (AMD EPYC).", "Together these used 3.6 vCPU-minutes."]}}